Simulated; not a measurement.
{"material": "amorphous H₅₀Si₃₂N₁₈ at 1.859 g/cm³", "nominal_atomic_percent": {"H": 50.0, "N": 18.0, "Si": 32.0}, "how_its_cells_were_made": "Learned potentials (NEPs) cooled 6 melts of about 155 atoms (starting temperature 2700 to 3400 K) at 6.1 to 30 K/ps, at the stated density. Of several coolings of each, the amorphous one of lowest energy was annealed by the learned potential PET-MAD. The amorphous ones were 6 from the NEP fitted to PBEsol. VASP, in r²SCAN+rVV10 without spin, then relaxed each glass's atoms at 0 K. Springs hindered gas molecules from forming while it was hot. The density is an input. So fast a quench leaves far more dangling bonds than a real film has, and the composition may really crystallise or unmix.", "remarks": ["Some of these results are doubtful; see the notes after them."], "cell": "Number 4 of 4. One cell's values scatter about the glass's.", "atoms_in_the_cell": {"H": 76, "N": 28, "Si": 48}, "structure": {"method": "A learned potential's quench, last relaxed in r²SCAN+rVV10 by our DFT code.", "cubic_cell_side_angstrom": 11.752, "positions_angstrom": {"H": [[5.4, 4.73, 3.18], [7.03, 8.12, 10.27], [11.07, 7.47, 3.17], [2.01, 11.13, 3.11], [3.94, 9.21, 11.18], [5.84, 11.26, 4.56], [3.6, 7.66, 5.04], [1.14, 1.5, 10.8], [4.18, 1.51, 7.36], [4.7, 6.58, 10.38], [2.42, 2.89, 9.19], [6.54, 1.45, 3.12], [8.11, 3.27, 3.37], [9.01, 1.96, 1.9], [8.89, 4.21, 7.79], [4.1, 0.24, 10.5], [1.18, 4.96, 8.64], [8.87, 4.58, 11.32], [3.39, 7.75, 7.09], [9.48, 10.87, 8.44], [7.97, 5.07, 1.37], [6.02, 11.13, 8.7], [6.71, 6.26, 11.67], [2.09, 9.81, 1.09], [7.79, 11.03, 3.6], [3.29, 0.08, 1.01], [2.09, 9.33, 6.08], [4.16, 4.14, 6.87], [5.35, 6.7, 2.28], [6.48, 10.55, 2.14], [8.22, 0.29, 0.5], [9.92, 11.55, 2.64], [0.22, 2.31, 8.86], [6.22, 1.38, 5.72], [4.48, 1.83, 4.84], [11.39, 6.75, 5.89], [4.58, 3.0, 9.15], [2.74, 0.27, 5.89], [5.56, 8.83, 3.46], [0.04, 9.94, 2.37], [0.53, 11.38, 4.76], [8.98, 10.09, 10.94], [4.21, 10.78, 2.91], [9.16, 2.26, 10.72], [0.87, 0.12, 1.13], [2.9, 8.95, 3.15], [6.62, 10.36, 11.63], [7.77, 9.51, 8.9], [11.28, 0.1, 9.35], [10.11, 3.09, 4.61], [8.66, 9.24, 2.1], [3.02, 6.12, 8.76], [3.65, 4.55, 9.89], [4.65, 9.39, 5.57], [1.25, 7.82, 4.46], [6.06, 5.22, 8.63], [8.89, 0.28, 6.83], [5.91, 4.47, 10.74], [5.67, 6.85, 4.47], [2.41, 1.5, 3.66], [3.96, 10.56, 8.9], [0.95, 8.03, 0.62], [5.14, 6.47, 6.83], [8.84, 1.37, 4.2], [8.58, 8.69, 4.41], [9.49, 1.99, 8.43], [1.99, 10.44, 10.32], [10.51, 0.6, 0.64], [9.1, 6.4, 5.82], [5.55, 8.88, 8.14], [5.09, 11.35, 6.83], [0.25, 2.56, 4.69], [7.0, 3.33, 9.36], [11.32, 10.31, 11.48], [6.81, 3.22, 1.46], [11.31, 1.72, 2.68]], "N": [[0.15, 6.54, 10.41], [1.97, 0.48, 8.37], [9.54, 8.73, 6.87], [9.57, 5.38, 3.4], [3.37, 2.46, 11.64], [3.02, 3.96, 4.45], [11.64, 5.74, 1.36], [2.8, 6.36, 2.87], [1.85, 3.83, 1.98], [1.03, 7.73, 7.95], [0.51, 5.22, 4.06], [7.5, 7.23, 7.66], [1.98, 5.57, 6.4], [11.3, 4.17, 6.65], [10.71, 8.85, 9.4], [4.38, 2.7, 2.36], [4.02, 5.08, 0.69], [7.17, 9.81, 6.32], [9.78, 10.88, 5.19], [11.7, 10.27, 7.14], [5.71, 1.0, 0.62], [1.97, 2.71, 6.65], [11.44, 1.12, 6.75], [10.29, 6.35, 8.13], [10.14, 8.01, 0.3], [10.77, 4.08, 9.59], [10.91, 3.2, 0.6], [1.34, 4.15, 11.14]], "Si": [[5.65, 10.46, 5.79], [3.41, 3.55, 1.21], [2.41, 6.76, 7.58], [6.93, 0.07, 11.56], [6.73, 2.46, 6.6], [1.25, 10.69, 1.93], [9.08, 11.71, 3.85], [6.75, 7.75, 11.68], [2.77, 1.22, 7.04], [2.63, 7.73, 3.94], [6.82, 0.48, 9.28], [10.28, 9.38, 10.99], [9.12, 7.1, 7.11], [5.91, 2.51, 8.75], [8.38, 1.28, 7.75], [10.31, 9.75, 8.01], [4.62, 5.16, 10.81], [0.35, 5.48, 5.78], [2.04, 2.67, 10.59], [10.43, 1.8, 1.49], [11.44, 7.36, 8.99], [0.28, 2.63, 6.16], [5.95, 2.11, 1.93], [9.01, 4.01, 4.3], [1.39, 9.35, 7.39], [10.28, 4.61, 8.02], [4.61, 8.51, 0.57], [6.32, 5.65, 3.88], [6.42, 5.93, 7.37], [3.55, 2.41, 3.85], [0.48, 4.93, 9.93], [0.29, 0.92, 8.39], [2.87, 4.1, 6.15], [4.09, 0.9, 0.07], [2.49, 10.66, 8.94], [11.32, 11.36, 5.87], [0.54, 4.2, 0.91], [8.22, 6.02, 2.48], [4.01, 6.52, 1.63], [9.87, 3.54, 10.97], [11.12, 5.99, 3.02], [8.73, 9.55, 5.6], [8.67, 8.0, 1.27], [5.22, 9.82, 2.4], [2.05, 4.87, 3.36], [11.61, 7.09, 0.28], [7.0, 8.89, 7.81], [7.23, 4.51, 5.71]]}}, "density": {"method": "It's an input.", "g_per_cm3": 1.86}, "pressure": {"method": "The static pressure at that density, in r²SCAN+rVV10 by our DFT code.", "known_error": "It was within 1.5 GPa of VASP's in 19 films. It depends on the quench, and isn't a prediction of a deposited film's stress.", "gpa": 3.2}, "thermal_conductivity": {"method": "Calculated by the harmonic theory of Allen and Feldman, in r²SCAN+rVV10 without spin, by our plane-wave PAW DFT code. That relaxed the cell's atoms again at its volume, to 0.003 eV/Å, and found its force constants by perturbation theory, at 500 eV and the k-point (¼, ¼, ¼). They were interpolated to 4×4×4 wavevectors, with the long-ranged forces of the Born charges. A mode's diffusivity sums its couplings to the others by the heat flux, and we gave that sum's delta function a Gaussian's standard deviation of 1.6 meV, which is four spacings of the lower half of the modes. The modes have Bose–Einstein statistics, and the structure is frozen at every temperature. Anharmonicity, the long free paths of sound waves, any electrons' heat and a film's interfaces are left out.", "known_error": "It failed its check, and can read far too low. For 17 films of silicon nitride, silicon and carbon at room temperature, it gave a median 0.7 of the measured value, and 0.4 to 1.0 for eight in ten. It told them apart no better than one constant does. Hydrogenated silicon came out at a third of the measured value, and a bulk diamond-like carbon at under a tenth. Three carbon films read 0.8 to 1.5 at room temperature, and 0.4 to 0.9 at 100 K.", "at_300_k_w_per_m_k": 0.494, "along_x_y_and_z_at_300_k_w_per_m_k": [0.384, 0.545, 0.553], "by_temperature_w_per_m_k": {"100 K": 0.267, "150 K": 0.348, "200 K": 0.407, "250 K": 0.454, "300 K": 0.494, "400 K": 0.554, "500 K": 0.594, "600 K": 0.621}}, "dielectric_response": {"method": "Perturbation theory in r²SCAN+rVV10 by our DFT code, on a shifted 2×2×2 mesh, with the ions' part from the harmonic modes at Γ. One soft mode can dominate that part in a cell.", "known_error": "These weren't checked against measurements, and defect levels in a quenched cell's gap can inflate them. In 16 cells the electronic constant was a median 7% above that of a method in VASP, and the static one 11%.", "electronic_dielectric_constant": 3.81, "static_dielectric_constant": 5.57, "mean_born_charges_e": {"H": -0.44, "N": -2.41, "Si": 2.1}}, "notes_on_the_results": {"remarks": ["At this density 2 of the 6 melts ended with a large hole, or with no network that runs through the cell in all three directions, and are left out.", "The cells together hold free molecules, which a real film might lose: 2 H4Si."]}, "run_times": ["r²SCAN+rVV10 relaxation, perturbation theory with a field and Allen–Feldman sums in our DFT code (152 atoms): 1,943 s on 16 vCPUs (AMD EPYC)."]}